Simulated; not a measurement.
{"formula": "CuAgZn6", "space_group": "P4/mmm", "property": "optical response and colour of a metal", "method": {"name": "r²SCAN", "program": "dft", "known_error": "In our tests on 21 metals, its reflectance near 633 nm missed the measured one by 4 percentage points in the median, but by 19 to 28 in copper, TiN and AuAl₂, and in an earlier test by 38 in VN."}, "notes": ["The spectrum is that of independent particles, without local fields or spin–orbit coupling. The free electrons' damping isn't calculated, but taken as 0.1 eV. The transitions between bands are smeared by 0.1 eV, and their lifetimes, which would smooth peaks and dips, are left out.", "A reflectance is a flat surface's at normal incidence, and the colour is that of its mirror reflection in daylight. They and ε are means over polarisations. The film is free-standing and has that mean ε, and the sunlight is AM1.5G. The sphere is far smaller than the wavelength, and a value for a range is a mean over photon energy.", "The lowest plasmon is taken as the first energy at which ε₁ rises through zero with an ε₂ under 2, or under 5 if that zero is sharp. The strongest peak of energy loss can lie far higher. Over 8 eV ε₁ often grazes zero, so the plasmon can be many eV wide, and another zero could have counted. Its energy hasn't been tested against measurement."], "caution": "The crystal's structure or ground state is in some doubt; see the notes after the results.", "structure": {"cell": {"a": 5.966, "c": 3.135}, "sites": [["Cu", "1a", 0, 0, 0], ["Ag", "1c", 0.5, 0.5, 0], ["Zn", "2f", 0, 0.5, 0], ["Zn", "4k", 0.2367, 0.2367, 0.5]], "relaxed_in": "r²SCAN", "starting_structure": "a calculated one from the Alexandria database"}, "values": {"unscreened_plasma_energy_of_free_electrons_eV": 8.37, "least_unscreened_plasma_energy_over_polarisations_eV": 8.21, "polarisation_of_plasmon_and_onset": "none, as they are those of the mean ε", "lowest_plasmon_eV": 12.42, "interband_onset_eV": null, "reflectance_percent": {"450 nm": 72, "550 nm": 71, "633 nm": 70, "650 nm": 70}, "permittivity_at_633_nm": {"ε1": -15, "ε2": 32}, "interband_ε2": {"0.5 eV": 41, "0.75 eV": 31, "1 eV": 15, "1.25 eV": 17, "1.5 eV": 29, "2 eV": 30, "3 eV": 15, "5 eV": 3.0}, "plasmonic_quality_−ε1/ε2_at_633_nm": 0.47, "colour_CIELAB": {"L*": 87, "a*": 0, "b*": -1, "C*": 1}, "sunlight_absorbed_by_an_opaque_piece_percent": 25, "daylight_through_a_10_nm_film_percent": 13, "width_of_hyperbolic_range_eV": 0.0, "absorption_of_a_small_sphere_in_water_um2_per_um3": {"400 to 700 nm": 8.7, "700 to 1350 nm": 3.6}, "mean_interband_ε2_from_800_to_2500_nm": 24}, "ground_state": {"method": "r²SCAN", "program": "dft", "energy_above_hull_meV_per_atom": 48, "magnetic_order": "none"}, "notes_on_the_results": {"notes": ["The free electrons' plasma energy is 8.37 eV (8.2 across c and 8.7 along c). With the transitions between bands, the lowest plasmon lies at 12.42 eV, where the mean ε₁ rises through zero and ε₂, with the free electrons' part, is 1.1.", "Up to 8 eV, the mean ε₂ of the transitions between bands has a local peak of 34 at 1.8 eV. It is already over 1 at 0.3 eV, the lowest energy that is looked at, so no onset is given. A clear window, in which it stays under 1 just above the plasmon, is looked for only where the plasmon lies under 5 eV.", "At 633 nm, depending on the polarisation, it reflects 69% across c and 73% along c, a contrast of 5 points by the unrounded values.", "The absorption of a small sphere of it in water has no strong, clear peak between 0.5 and 5 eV, but rises to 129 μm² per μm³ by 5 eV. The sphere's plasmon needs ε₁ near −3.5 and a small ε₂.", "The remaining notes are on the crystal's structure and ground state.", "Another structure of this formula, one from OQMD in space group Pmm2, lies 35 meV per atom below the crystal."]}, "run_times": {"this_property": ["r²SCAN single point with independent-particle optics (8 atoms, 500 k-points, 92 bands, k·p interpolation between the k-points): 2.7 min on 4 vCPUs (Intel Xeon)."]}}